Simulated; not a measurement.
{"material": "amorphous Si₀.₈Ga₀.₂O₁.₉ on GaP", "family": "amorphous insulators on silicon, germanium and other cubic channels", "design": {"channel": "GaP", "host": "Si", "guest": "Ga", "share": 0.2, "nitrogen": 0}, "what": "one periodic stack of amorphous Si₀.₈Ga₀.₂O₁.₉ and GaP(001), with two interfaces", "formula": "Ga58O107P40Si40", "method": "A stack is periodic, with two abrupt interfaces on GaP(001), and has no native oxide, interlayer, hydrogen or fixed charge. Both of the channel's faces end in Ga. The insulator has just enough extra anions to take the electrons of the faces' cut bonds. The insulator was melted and quenched between the faces by the learned potential PET-MAD, with every mass set to 25 u, under restraints that keep the channel whole, its back bonds free of anions, the anions apart and the film unpolarised. Then r²SCAN relaxed it for up to about eight steps at one k-point, with the channel's inner planes held, and lined up the two sides by the potentials at their atoms. The insulator's edges are medians over 6 cells of the glass alone, which PET-MAD quenched and r²SCAN relaxed. They are from PBE0 with 1/ε∞ of exact exchange, in one snapshot of PET-MAD's zero-point and 300 K vibrations. The channel's edges are HSE06's at r²SCAN's lattice, with the valence edge raised as spin–orbit coupling raises r²SCAN's. The code is our DFT code, but for the channel's lattice and spin–orbit shift and the glass's ε∞, which are VASP's.", "check_against_measurements": {"summary": "This method failed its check, against internal photoemission from one group on 12 channels and photoemission from seven groups on silicon. Between channels, a change in the insulator's conduction edge over the channel's valence edge was 0.68 eV off (root mean square), where 0.5 was allowed and predicting no change gives 0.70. A change of insulator was 0.69 eV off for electrons, against 0.64, and 0.87 for holes, against 0.92. Without silica, both were about twice as far off as predicting no change. Against internal photoemission, the conduction edges of insulators other than silica lay 0.5 eV too low on silicon, on average, and 0.5 eV too high on germanium. Barriers for holes were 0.7 eV too high on average, and Al₂O₃'s and HfO₂'s on silicon 0.9 to 2.3 eV too high. Nine of the alloy channels weren't compared, SiGe among them. The channel's gap, which the barrier for electrons subtracts, is unchecked, as are the density, the permittivity and the bonds.", "properties": {}}, "caveats": ["The potential feels no long-range field, and it sets where the ions near the interface end up, and so the interface's dipole. Melting eight pairs again in r²SCAN moved their mean barriers by up to 0.7 eV, and the standard errors leave that out.", "A stack has a gap if r²SCAN gives it over 0.3 eV at its one k-point. The others are averaged in, and the mean is unsound if they are the majority.", "By our own rule, a cell is partly crystallised if its cations' strongest Bragg peak is over half a perfect crystal's. Glassy ones have 0.15 to 0.4 of it, and some lie between.", "The hybrid's gaps of these glasses can miss those of real films by about 2 eV either way. Silica's is 9.9 eV against a measured 8.9 (Afanas'ev and Stesmans, 2000)."], "this_stack": {"electron_barrier_ev": 2.525, "hole_barrier_ev": 3.458, "r2scan_gap_at_one_k_point_ev": 2.034}, "mean_of_all_stacks": {"electron_barrier_ev": 2.387, "hole_barrier_ev": 3.596, "percent_with_a_gap": 80.0}, "partly_crystallised": false, "strongest_bragg_peak_of_the_cations": 0.192, "mean_atom_of_the_channel_faces": {"bonds_to_insulator_anions": 1.875, "bonds_to_insulator_cations": 0.062, "bonds_along_the_face": 0.0, "share_with_under_four_bonds": 0.188}, "largest_force_left_ev_angstrom": 0.083, "quench_ps": 13.8, "structure_from_learned_potential": {"lattice_angstrom": [[10.9, 0.0, 0.0], [0.0, 10.9, 0.0], [0.0, 0.0, 34.419]], "sites_fractional": [["Ga", 0.998, 0.0045, 0.3866], ["Ga", 0.271, 0.2693, 0.4038], ["Ga", 0.0288, 0.5303, 0.3986], ["Ga", 0.2402, 0.7379, 0.3879], ["Ga", 0.5125, 0.9989, 0.3955], ["Ga", 0.7084, 0.2236, 0.3898], ["Ga", 0.4836, 0.4899, 0.3969], ["Ga", 0.7908, 0.7811, 0.3989], ["P", 0.1293, 0.3734, 0.3607], ["P", 0.3728, 0.1245, 0.3614], ["P", 0.1245, 0.8774, 0.3517], ["P", 0.3791, 0.6185, 0.3534], ["P", 0.6157, 0.3754, 0.3552], ["P", 0.868, 0.1344, 0.3546], ["P", 0.6365, 0.8742, 0.3576], ["P", 0.882, 0.6305, 0.3583], ["Ga", 0.0051, 0.2581, 0.3176], ["Ga", 0.2525, 0.0042, 0.3166], ["Ga", 0.9981, 0.7486, 0.3154], ["Ga", 0.2491, 0.4942, 0.3172], ["Ga", 0.4949, 0.2454, 0.3166], ["Ga", 0.7488, 0.9997, 0.3154], ["Ga", 0.5039, 0.7498, 0.3174], ["Ga", 0.7525, 0.5046, 0.3185], ["P", 0.125, 0.125, 0.2771], ["P", 0.375, 0.375, 0.2771], ["P", 0.125, 0.625, 0.2771], ["P", 0.375, 0.875, 0.2771], ["P", 0.625, 0.125, 0.2771], ["P", 0.875, 0.375, 0.2771], ["P", 0.625, 0.625, 0.2771], ["P", 0.875, 0.875, 0.2771], ["Ga", 0.0, 0.0, 0.2375], ["Ga", 0.25, 0.25, 0.2375], ["Ga", 0.0, 0.5, 0.2375], ["Ga", 0.25, 0.75, 0.2375], ["Ga", 0.5, 0.0, 0.2375], ["Ga", 0.75, 0.25, 0.2375], ["Ga", 0.5, 0.5, 0.2375], ["Ga", 0.75, 0.75, 0.2375], ["P", 0.125, 0.375, 0.1979], ["P", 0.375, 0.125, 0.1979], ["P", 0.125, 0.875, 0.1979], ["P", 0.375, 0.625, 0.1979], ["P", 0.625, 0.375, 0.1979], ["P", 0.875, 0.125, 0.1979], ["P", 0.625, 0.875, 0.1979], ["P", 0.875, 0.625, 0.1979], ["Ga", 0.0, 0.25, 0.1583], ["Ga", 0.25, 0.0, 0.1583], ["Ga", 0.0, 0.75, 0.1583], ["Ga", 0.25, 0.5, 0.1583], ["Ga", 0.5, 0.25, 0.1583], ["Ga", 0.75, 0.0, 0.1583], ["Ga", 0.5, 0.75, 0.1583], ["Ga", 0.75, 0.5, 0.1583], ["P", 0.125, 0.125, 0.1188], ["P", 0.375, 0.375, 0.1188], ["P", 0.125, 0.625, 0.1188], ["P", 0.375, 0.875, 0.1188], ["P", 0.625, 0.125, 0.1188], ["P", 0.875, 0.375, 0.1188], ["P", 0.625, 0.625, 0.1188], ["P", 0.875, 0.875, 0.1188], ["Ga", 0.0052, 0.9988, 0.0803], ["Ga", 0.2605, 0.2429, 0.0763], ["Ga", 0.0063, 0.4971, 0.0798], ["Ga", 0.2478, 0.7469, 0.0796], ["Ga", 0.5047, 0.001, 0.0782], ["Ga", 0.7473, 0.2523, 0.0791], ["Ga", 0.502, 0.4965, 0.0781], ["Ga", 0.7583, 0.7427, 0.0788], ["P", 0.1277, 0.3721, 0.0381], ["P", 0.3951, 0.1239, 0.0331], ["P", 0.1346, 0.8798, 0.041], ["P", 0.3662, 0.616, 0.0397], ["P", 0.638, 0.3852, 0.0376], ["P", 0.875, 0.1211, 0.0425], ["P", 0.633, 0.8711, 0.0407], ["P", 0.8987, 0.6278, 0.039], ["Ga", 0.9981, 0.242, 0.0033], ["Ga", 0.291, 0.9569, 0.001], ["Ga", 0.0116, 0.7681, 0.9974], ["Ga", 0.2551, 0.4892, 0.9964], ["Ga", 0.5472, 0.244, 0.9949], ["Ga", 0.7935, 0.9613, 0.006], ["Ga", 0.4917, 0.7528, 0.006], ["Ga", 0.7896, 0.4956, 0.9994], ["O", 0.2427, 0.2369, 0.4577], ["O", 0.9631, 0.6003, 0.8174], ["O", 0.0971, 0.1064, 0.898], ["Si", 0.7868, 0.2714, 0.9458], ["O", 0.5947, 0.1268, 0.7907], ["O", 0.0848, 0.4043, 0.8376], ["O", 0.0866, 0.0311, 0.7683], ["O", 0.9657, 0.8118, 0.5723], ["Si", 0.9786, 0.9618, 0.4591], ["O", 0.7267, 0.0029, 0.7185], ["O", 0.3195, 0.8247, 0.4829], ["O", 0.3865, 0.0153, 0.6244], ["O", 0.8568, 0.3918, 0.6386], ["O", 0.6546, 0.5145, 0.6391], ["Si", 0.4829, 0.8579, 0.8146], ["O", 0.9836, 0.2524, 0.585], ["Ga", 0.0647, 0.6393, 0.7457], ["Si", 0.9845, 0.3421, 0.6222], ["O", 0.9459, 0.2012, 0.8487], ["Ga", 0.6951, 0.8257, 0.8766], ["O", 0.4996, 0.5698, 0.5667], ["O", 0.5358, 0.2954, 0.7395], ["Si", 0.6368, 0.6323, 0.4583], ["Si", 0.5101, 0.0244, 0.6516], ["Si", 0.2562, 0.9566, 0.6346], ["O", 0.9483, 0.9158, 0.6918], ["O", 0.288, 0.1701, 0.9415], ["O", 0.2543, 0.5231, 0.5646], ["Si", 0.8191, 0.7966, 0.5698], ["O", 0.6858, 0.5779, 0.4984], ["O", 0.1409, 0.6872, 0.6067], ["O", 0.7671, 0.8656, 0.5311], ["O", 0.7524, 0.4784, 0.7072], ["O", 0.8443, 0.7774, 0.8612], ["Si", 0.9594, 0.8641, 0.8706], ["Si", 0.4333, 0.3791, 0.8523], ["O", 0.1487, 0.5351, 0.7748], ["Si", 0.2977, 0.7828, 0.7018], ["O", 0.3592, 0.9376, 0.8096], ["O", 0.0416, 0.2635, 0.6576], ["Si", 0.0461, 0.1631, 0.745], ["O", 0.5991, 0.5679, 0.9073], ["Si", 0.4262, 0.8198, 0.4518], ["O", 0.8734, 0.3462, 0.9787], ["O", 0.8959, 0.8726, 0.9777], ["O", 0.425, 0.7295, 0.8322], ["O", 0.2733, 0.2629, 0.6475], ["O", 0.947, 0.4564, 0.438], ["O", 0.7869, 0.5867, 0.9551], ["O", 0.673, 0.2893, 0.6736], ["O", 0.42, 0.1367, 0.4971], ["Si", 0.2744, 0.1514, 0.4973], ["O", 0.741, 0.4322, 0.5558], ["O", 0.8906, 0.9898, 0.8852], ["O", 0.7417, 0.3699, 0.9144], ["Si", 0.1016, 0.5423, 0.8193], ["O", 0.6156, 0.0497, 0.6193], ["O", 0.7015, 0.717, 0.7159], ["O", 0.3577, 0.3059, 0.8857], ["O", 0.2065, 0.9427, 0.9444], ["Si", 0.8312, 0.5291, 0.8139], ["O", 0.2842, 0.8294, 0.6576], ["O", 0.4124, 0.3686, 0.5942], ["O", 0.9249, 0.5385, 0.5112], ["Si", 0.1912, 0.8733, 0.499], ["Si", 0.0016, 0.4459, 0.4816], ["O", 0.5029, 0.6997, 0.4624], ["O", 0.7589, 0.5832, 0.7771], ["O", 0.4291, 0.3121, 0.8103], ["Si", 0.3935, 0.4699, 0.5581], ["Si", 0.5387, 0.2748, 0.693], ["O", 0.9114, 0.0199, 0.4968], ["O", 0.4158, 0.7222, 0.7192], ["O", 0.9788, 0.3084, 0.4985], ["Ga", 0.06, 0.2626, 0.5405], ["O", 0.1388, 0.7136, 0.964], ["Si", 0.9823, 0.3104, 0.8195], ["Si", 0.3583, 0.3813, 0.6385], ["O", 0.4902, 0.1407, 0.6805], ["O", 0.3672, 0.8324, 0.4088], ["O", 0.8101, 0.0627, 0.5704], ["Si", 0.9865, 0.9267, 0.7897], ["Si", 0.1839, 0.5464, 0.6055], ["Ga", 0.5651, 0.8046, 0.718], ["O", 0.4561, 0.3822, 0.6731], ["O", 0.8937, 0.9061, 0.4211], ["O", 0.8479, 0.9713, 0.7889], ["O", 0.1862, 0.6374, 0.8428], ["O", 0.1408, 0.6404, 0.4147], ["O", 0.6651, 0.7898, 0.926], ["Si", 0.3445, 0.3071, 0.9326], ["Si", 0.7566, 0.0124, 0.6123], ["Si", 0.6584, 0.6501, 0.9423], ["O", 0.7337, 0.7331, 0.4444], ["Si", 0.1644, 0.0899, 0.9391], ["O", 0.5878, 0.8992, 0.8458], ["O", 0.3963, 0.8545, 0.979], ["Ga", 0.0817, 0.8705, 0.7152], ["Si", 0.7914, 0.0128, 0.5258], ["Si", 0.1651, 0.1951, 0.6702], ["Si", 0.4845, 0.2179, 0.7768], ["Si", 0.6716, 0.461, 0.8847], ["O", 0.2779, 0.5082, 0.6403], ["Ga", 0.2912, 0.0084, 0.7683], ["O", 0.7812, 0.6532, 0.5649], ["O", 0.3637, 0.1487, 0.7602], ["O", 0.2569, 0.4183, 0.9494], ["O", 0.8603, 0.3842, 0.8077], ["O", 0.036, 0.2583, 0.7794], ["Si", 0.1822, 0.7945, 0.9265], ["Si", 0.7369, 0.4209, 0.6645], ["Si", 0.3252, 0.6564, 0.8589], ["O", 0.8312, 0.0639, 0.6496], ["Si", 0.9528, 0.1237, 0.8883], ["O", 0.6078, 0.1356, 0.4218], ["Si", 0.1106, 0.8029, 0.5795], ["O", 0.5782, 0.3761, 0.8615], ["O", 0.514, 0.9433, 0.4488], ["O", 0.9262, 0.623, 0.7206], ["O", 0.3811, 0.5184, 0.8574], ["O", 0.528, 0.9036, 0.6772], ["Si", 0.8526, 0.0297, 0.6953], ["O", 0.0506, 0.0642, 0.4333], ["O", 0.1738, 0.0495, 0.6608], ["O", 0.5659, 0.8686, 0.7725], ["O", 0.2198, 0.2346, 0.5324], ["O", 0.0817, 0.1258, 0.9758], ["O", 0.1603, 0.1977, 0.7175], ["O", 0.6137, 0.5245, 0.4271], ["O", 0.0705, 0.8523, 0.4722], ["O", 0.1679, 0.9256, 0.5984], ["O", 0.0603, 0.8132, 0.9004], ["O", 0.5708, 0.6362, 0.9793], ["O", 0.9244, 0.138, 0.7201], ["Ga", 0.6387, 0.5154, 0.5885], ["O", 0.2509, 0.9107, 0.7263], ["O", 0.0308, 0.8088, 0.7639], ["O", 0.687, 0.1871, 0.9682], ["Ga", 0.2904, 0.4072, 0.476], ["O", 0.0386, 0.9037, 0.8326], ["O", 0.175, 0.795, 0.5377], ["Ga", 0.6896, 0.0049, 0.7706], ["O", 0.8854, 0.1863, 0.9244], ["O", 0.4026, 0.4214, 0.5137], ["Si", 0.7827, 0.6043, 0.7301], ["O", 0.163, 0.7128, 0.7071], ["O", 0.0642, 0.4612, 0.6093], ["O", 0.2037, 0.0215, 0.5016], ["O", 0.4724, 0.3195, 0.955], ["Ga", 0.5587, 0.0904, 0.4743], ["O", 0.7583, 0.535, 0.8545], ["O", 0.6853, 0.088, 0.5052], ["O", 0.3642, 0.4027, 0.4246], ["O", 0.1459, 0.4808, 0.483], ["O", 0.7632, 0.8617, 0.6082], ["Si", 0.7898, 0.5448, 0.5299], ["O", 0.2933, 0.7325, 0.9004]]}, "structure_after_r2scan": {"lattice_angstrom": [[10.9, 0.0, 0.0], [0.0, 10.9, 0.0], [0.0, 0.0, 34.419]], "sites_fractional": [["Ga", 0.9882, 0.0019, 0.3888], ["Ga", 0.2603, 0.2661, 0.4026], ["Ga", 0.0225, 0.5332, 0.3985], ["Ga", 0.2371, 0.7355, 0.3869], ["Ga", 0.5026, 0.9954, 0.3962], ["Ga", 0.7016, 0.2218, 0.3919], ["Ga", 0.4731, 0.4856, 0.3974], ["Ga", 0.7779, 0.7775, 0.3987], ["P", 0.122, 0.3737, 0.3605], ["P", 0.3685, 0.1244, 0.3611], ["P", 0.1196, 0.8793, 0.3531], ["P", 0.3751, 0.6153, 0.3526], ["P", 0.6124, 0.3752, 0.3565], ["P", 0.8625, 0.1334, 0.3556], ["P", 0.6299, 0.8748, 0.3575], ["P", 0.8768, 0.6323, 0.3581], ["Ga", 0.0011, 0.2554, 0.3177], ["Ga", 0.25, 0.0026, 0.3168], ["Ga", 0.9966, 0.7487, 0.3157], ["Ga", 0.2453, 0.4912, 0.3168], ["Ga", 0.4943, 0.2449, 0.317], ["Ga", 0.7468, 0.9983, 0.3158], ["Ga", 0.5014, 0.7483, 0.3173], ["Ga", 0.7504, 0.5026, 0.3187], ["P", 0.125, 0.125, 0.2771], ["P", 0.375, 0.375, 0.2771], ["P", 0.125, 0.625, 0.2771], ["P", 0.375, 0.875, 0.2771], ["P", 0.625, 0.125, 0.2771], ["P", 0.875, 0.375, 0.2771], ["P", 0.625, 0.625, 0.2771], ["P", 0.875, 0.875, 0.2771], ["Ga", 0.0, 0.0, 0.2375], ["Ga", 0.25, 0.25, 0.2375], ["Ga", 0.0, 0.5, 0.2375], ["Ga", 0.25, 0.75, 0.2375], ["Ga", 0.5, 0.0, 0.2375], ["Ga", 0.75, 0.25, 0.2375], ["Ga", 0.5, 0.5, 0.2375], ["Ga", 0.75, 0.75, 0.2375], ["P", 0.125, 0.375, 0.1979], ["P", 0.375, 0.125, 0.1979], ["P", 0.125, 0.875, 0.1979], ["P", 0.375, 0.625, 0.1979], ["P", 0.625, 0.375, 0.1979], ["P", 0.875, 0.125, 0.1979], ["P", 0.625, 0.875, 0.1979], ["P", 0.875, 0.625, 0.1979], ["Ga", 0.0, 0.25, 0.1583], ["Ga", 0.25, 0.0, 0.1583], ["Ga", 0.0, 0.75, 0.1583], ["Ga", 0.25, 0.5, 0.1583], ["Ga", 0.5, 0.25, 0.1583], ["Ga", 0.75, 0.0, 0.1583], ["Ga", 0.5, 0.75, 0.1583], ["Ga", 0.75, 0.5, 0.1583], ["P", 0.125, 0.125, 0.1188], ["P", 0.375, 0.375, 0.1188], ["P", 0.125, 0.625, 0.1188], ["P", 0.375, 0.875, 0.1188], ["P", 0.625, 0.125, 0.1188], ["P", 0.875, 0.375, 0.1188], ["P", 0.625, 0.625, 0.1188], ["P", 0.875, 0.875, 0.1188], ["Ga", 0.0031, 0.0003, 0.0802], ["Ga", 0.2582, 0.2447, 0.0768], ["Ga", 0.0042, 0.4986, 0.0799], ["Ga", 0.2457, 0.7487, 0.0797], ["Ga", 0.5032, 0.0016, 0.0786], ["Ga", 0.7454, 0.2542, 0.0791], ["Ga", 0.4999, 0.4985, 0.0779], ["Ga", 0.7558, 0.7449, 0.0788], ["P", 0.1237, 0.3719, 0.0384], ["P", 0.3926, 0.1263, 0.034], ["P", 0.1307, 0.8805, 0.0406], ["P", 0.3621, 0.6173, 0.0397], ["P", 0.6349, 0.3862, 0.0372], ["P", 0.8716, 0.1226, 0.0428], ["P", 0.6292, 0.8725, 0.0407], ["P", 0.895, 0.6294, 0.0392], ["Ga", 0.993, 0.2434, 0.0033], ["Ga", 0.2889, 0.9611, 0.0026], ["Ga", 0.0042, 0.7698, 0.9975], ["Ga", 0.25, 0.4885, 0.9972], ["Ga", 0.5448, 0.2421, 0.9948], ["Ga", 0.7866, 0.9668, 0.0056], ["Ga", 0.486, 0.7555, 0.006], ["Ga", 0.7849, 0.4987, 0.9992], ["O", 0.2237, 0.2315, 0.4559], ["O", 0.9411, 0.5977, 0.8161], ["O", 0.0913, 0.1103, 0.8979], ["Si", 0.7802, 0.2746, 0.9465], ["O", 0.5622, 0.1247, 0.7907], ["O", 0.0698, 0.4052, 0.836], ["O", 0.0417, 0.0283, 0.7641], ["O", 0.9498, 0.8124, 0.5682], ["Si", 0.9536, 0.9581, 0.4608], ["O", 0.6971, 0.0098, 0.7181], ["O", 0.2875, 0.8154, 0.4752], ["O", 0.3637, 0.0043, 0.6257], ["O", 0.833, 0.3851, 0.6399], ["O", 0.6269, 0.5031, 0.6376], ["Si", 0.4617, 0.8547, 0.8162], ["O", 0.9398, 0.2567, 0.5791], ["Ga", 0.0303, 0.6441, 0.7463], ["Si", 0.9533, 0.3331, 0.6189], ["O", 0.941, 0.1952, 0.8468], ["Ga", 0.6761, 0.8265, 0.8787], ["O", 0.4745, 0.5601, 0.5656], ["O", 0.5102, 0.2935, 0.7388], ["Si", 0.6204, 0.6341, 0.4598], ["Si", 0.4851, 0.0131, 0.6538], ["Si", 0.2339, 0.9439, 0.6352], ["O", 0.9221, 0.9255, 0.6952], ["O", 0.2815, 0.1648, 0.9433], ["O", 0.2288, 0.5126, 0.5635], ["Si", 0.8033, 0.792, 0.57], ["O", 0.6707, 0.5832, 0.5002], ["O", 0.114, 0.6771, 0.6048], ["O", 0.7413, 0.8606, 0.5326], ["O", 0.717, 0.4716, 0.7069], ["O", 0.8254, 0.7835, 0.8624], ["Si", 0.9416, 0.8694, 0.8712], ["Si", 0.4163, 0.3807, 0.8537], ["O", 0.1268, 0.5433, 0.7733], ["Si", 0.267, 0.7787, 0.7038], ["O", 0.3413, 0.9405, 0.8123], ["O", 0.0135, 0.241, 0.6503], ["Si", 0.0155, 0.1656, 0.7427], ["O", 0.5908, 0.578, 0.9078], ["Si", 0.4109, 0.8194, 0.4509], ["O", 0.8672, 0.3487, 0.9793], ["O", 0.8897, 0.8758, 0.9786], ["O", 0.4023, 0.7252, 0.8311], ["O", 0.2465, 0.2512, 0.6453], ["O", 0.9272, 0.4659, 0.4361], ["O", 0.7827, 0.593, 0.9554], ["O", 0.6455, 0.2809, 0.6728], ["O", 0.397, 0.1393, 0.4975], ["Si", 0.2506, 0.1468, 0.4962], ["O", 0.721, 0.4271, 0.555], ["O", 0.8808, 0.9952, 0.8887], ["O", 0.7199, 0.3746, 0.9184], ["Si", 0.082, 0.5436, 0.8178], ["O", 0.592, 0.0316, 0.6217], ["O", 0.6707, 0.7086, 0.7188], ["O", 0.3453, 0.3017, 0.8867], ["O", 0.1939, 0.9402, 0.9434], ["Si", 0.8115, 0.522, 0.8142], ["O", 0.2614, 0.8189, 0.6589], ["O", 0.3873, 0.3593, 0.5933], ["O", 0.9077, 0.5312, 0.5115], ["Si", 0.1699, 0.8657, 0.4976], ["Si", 0.98, 0.444, 0.4794], ["O", 0.489, 0.7048, 0.4654], ["O", 0.7302, 0.5703, 0.7786], ["O", 0.4121, 0.3189, 0.811], ["Si", 0.3681, 0.4602, 0.5572], ["Si", 0.5117, 0.2677, 0.6926], ["O", 0.8822, 0.018, 0.4974], ["O", 0.3813, 0.713, 0.7224], ["O", 0.9518, 0.3037, 0.4928], ["Ga", 0.0256, 0.257, 0.5361], ["O", 0.126, 0.7136, 0.9632], ["Si", 0.9699, 0.3084, 0.8183], ["Si", 0.3307, 0.3709, 0.6372], ["O", 0.4641, 0.1317, 0.6818], ["O", 0.3711, 0.8281, 0.4056], ["O", 0.7834, 0.0568, 0.5717], ["Si", 0.9494, 0.9286, 0.7896], ["Si", 0.1567, 0.5359, 0.604], ["Ga", 0.5317, 0.7909, 0.7203], ["O", 0.4268, 0.3721, 0.6723], ["O", 0.8764, 0.9046, 0.4211], ["O", 0.81, 0.9696, 0.7909], ["O", 0.1656, 0.6365, 0.8424], ["O", 0.1383, 0.6394, 0.4146], ["O", 0.6565, 0.797, 0.9291], ["Si", 0.3379, 0.3012, 0.9337], ["Si", 0.7345, 0.0038, 0.6135], ["Si", 0.6529, 0.655, 0.9437], ["O", 0.7174, 0.7318, 0.4439], ["Si", 0.1561, 0.0876, 0.9393], ["O", 0.5656, 0.893, 0.8476], ["O", 0.394, 0.862, 0.9794], ["Ga", 0.057, 0.8858, 0.7195], ["Si", 0.7638, 0.0078, 0.5272], ["Si", 0.1368, 0.1833, 0.667], ["Si", 0.4585, 0.2228, 0.7771], ["Si", 0.6566, 0.4638, 0.8866], ["O", 0.2499, 0.4973, 0.639], ["Ga", 0.2921, 0.005, 0.768], ["O", 0.7702, 0.6475, 0.5663], ["O", 0.3317, 0.1578, 0.7624], ["O", 0.2527, 0.4125, 0.9513], ["O", 0.8436, 0.3778, 0.8083], ["O", 0.0213, 0.2599, 0.7775], ["Si", 0.1659, 0.7956, 0.9258], ["Si", 0.7092, 0.413, 0.664], ["Si", 0.3038, 0.6549, 0.859], ["O", 0.807, 0.0644, 0.6496], ["Si", 0.9473, 0.1275, 0.8881], ["O", 0.5967, 0.1346, 0.4228], ["Si", 0.093, 0.7948, 0.5775], ["O", 0.5609, 0.3821, 0.8632], ["O", 0.4923, 0.9472, 0.4502], ["O", 0.8945, 0.6092, 0.7219], ["O", 0.3601, 0.5175, 0.8597], ["O", 0.4975, 0.8954, 0.6811], ["Si", 0.8243, 0.0373, 0.6957], ["O", 0.032, 0.0598, 0.4366], ["O", 0.1502, 0.0358, 0.6614], ["O", 0.5371, 0.8672, 0.773], ["O", 0.186, 0.2265, 0.5305], ["O", 0.0711, 0.1247, 0.9754], ["O", 0.1283, 0.1947, 0.7141], ["O", 0.5944, 0.5231, 0.4303], ["O", 0.0402, 0.8465, 0.4753], ["O", 0.149, 0.9148, 0.5983], ["O", 0.0459, 0.8133, 0.8987], ["O", 0.5669, 0.6362, 0.9809], ["O", 0.8887, 0.1532, 0.7193], ["Ga", 0.6124, 0.5027, 0.5869], ["O", 0.2314, 0.9107, 0.7287], ["O", 0.9926, 0.8082, 0.7649], ["O", 0.6875, 0.1827, 0.9694], ["Ga", 0.2704, 0.4012, 0.4743], ["O", 0.011, 0.9137, 0.8317], ["O", 0.1664, 0.7876, 0.537], ["Ga", 0.6586, 0.0058, 0.7696], ["O", 0.8817, 0.2034, 0.9218], ["O", 0.3783, 0.4105, 0.5132], ["Si", 0.7514, 0.5934, 0.7313], ["O", 0.1274, 0.7229, 0.7088], ["O", 0.0377, 0.4505, 0.6079], ["O", 0.188, 0.0128, 0.5008], ["O", 0.469, 0.312, 0.9541], ["Ga", 0.5369, 0.0951, 0.4748], ["O", 0.7483, 0.53, 0.8563], ["O", 0.6566, 0.0849, 0.5083], ["O", 0.35, 0.3993, 0.4239], ["O", 0.1253, 0.4736, 0.481], ["O", 0.7525, 0.8542, 0.6096], ["Si", 0.7738, 0.542, 0.5309], ["O", 0.2767, 0.7324, 0.8999]]}, "definitions": "The barrier for holes is the channel's valence edge less the insulator's, and that for electrons is the insulator's conduction edge less the channel's. By our own rule, the glass's valence edge passes over one filled level for every 20 anions, which in oxides usually puts it 0.2 to 0.7 eV under the highest, and with nitrogen can put it further. Its conduction edge passes over up to as many empty levels that are spread over fewer than ten atoms.", "run_times": ["r²SCAN and HSE06 on the channel's crystal in our DFT code (8 atoms): 15 s on 16 vCPUs (AMD EPYC).", "melt, quench and vibrations of the glass with PET-MAD, 6 runs (116 atoms): 928 to 2,333 s each on 4 vCPUs (AMD EPYC, Intel Xeon).", "r²SCAN relaxation of the glass in our DFT code, 6 runs (116 atoms): 116 to 770 s each on 16 vCPUs (AMD EPYC, Intel Xeon).", "levels of the glass in our DFT code, once with HSE06 and twice with dielectric-dependent PBE0, 6 runs (116 atoms): 387 to 1,150 s each on 16 vCPUs (AMD EPYC, Intel Xeon).", "melt and quench of the insulator on the channel with PET-MAD, 10 runs (245 atoms): 624 to 1,297 s each on 16 vCPUs (AMD EPYC, Intel Xeon).", "r²SCAN relaxation of the stack in our DFT code, 10 runs (245 atoms): 139 to 278 s each on 16 vCPUs (AMD EPYC)."]}